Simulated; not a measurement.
{"formula": "SbSeBr", "space_group": "Pnma", "property": "orbital make-up of the electronic states", "method": {"name": "r²SCAN+rVV10, with Löwdin's projections of the states", "program": "our DFT code", "known_error": "In our tests on 61 crystals, our DFT code and VASP agreed within 0.05 eV on a centre and 1 point on a share nine times in ten, but another choice of orbitals often changes a share by 10 to 60% of itself, and typically moves a centre by 0.1 eV, or by 0.3 for an early metal's d and 0.7 for a metal's p."}, "notes": ["Our DFT code projects the states on free atoms' orbitals, made orthogonal by Löwdin's method, and our own script averages over energy, so counts and shares are approximate.", "A shell's centre is the mean energy of the middle 80% of its filled states, over all its element's atoms, and its marks are the means around their 10% and 90% points. Its count includes its share of the bonds, so a formally empty shell has one too.", "Energies are from the valence-band top, and states are counted down to −17 eV. A shell may have gaps between its marks, so its centre is a mean and needn't be a level. Weight in a distant band can pull a mark far out, and the centre too.", "The shares of the highest filled and the lowest empty state are means over any states that are degenerate with them. Those within 0.3 eV can differ, since a flatter band nearby can outweigh that state.", "The rest of the states lies in shells that aren't named, such as most elements' outer s, or in no orbital, as between the atoms.", "These states are calculated without spin–orbit coupling, which would split Br 4p, Sb 5p and Se 4p.", "The remaining notes are on the crystal's structure and ground state.", "The gap in r²SCAN+rVV10 is typically 20 to 30% too narrow, by our tests."], "values": {"filled_shells": {"Sb 5s": {"electrons_per_atom": 1.9, "centre_eV": -8.02, "lower_mark_eV": -11.8, "upper_mark_eV": -1.3}, "Sb 5p": {"electrons_per_atom": 2.4, "centre_eV": null, "lower_mark_eV": null, "upper_mark_eV": -1.3}, "Se 4p": {"electrons_per_atom": 4.3, "centre_eV": -2.48, "lower_mark_eV": null, "upper_mark_eV": -0.7}, "Br 4p": {"electrons_per_atom": 5.4, "centre_eV": -2.19, "lower_mark_eV": -4.1, "upper_mark_eV": -0.9}}, "shares_within_0.3_eV_of_the_valence_band_top_percent": {"Se 4p": 52, "Br 4p": 19, "Sb 5p": 15, "Sb 5s": 13, "the rest": 2}, "shares_within_0.3_eV_of_the_conduction_band_bottom_percent": {"Sb 5p": 65, "Se 4p": 11, "Br 4p": 9, "Sb 5s": 2, "the rest": 13}, "shares_of_the_highest_filled_state_percent": {"Se 4p": 57, "Sb 5p": 19, "Sb 5s": 14, "Br 4p": 9, "the rest": 1}, "shares_of_the_lowest_empty_state_percent": {"Sb 5p": 68, "Se 4p": 9, "Br 4p": 6, "Sb 5s": 2, "the rest": 14}}, "structure": {"cell": {"a": 8.437, "b": 4.013, "c": 10.245}, "sites": [["Sb", "4c", 0.1168, 0.25, 0.1359], ["Se", "4c", 0.3254, 0.25, 0.4544], ["Br", "4c", 0.0207, 0.25, 0.6836]], "relaxed_in": "r²SCAN+rVV10", "starting_structure": "a calculated one from the Materials Project"}, "ground_state": {"method": "r²SCAN+rVV10", "program": "our DFT code", "energy_above_hull_meV_per_atom": 0, "magnetic_order": "none"}, "notes_on_the_results": {"notes": ["Part of Sb 5p lies far down, among the s bands, which pull its lower mark down to −10.9 eV, and can pull its centre too, which comes out at −3.80 eV, so neither is given as a value.", "Part of Se 4p lies far down, among the s bands, which pull its lower mark down to −6.1 eV, so that isn't given as a value."]}, "run_times": {"this_property": ["Our DFT code, r²SCAN+rVV10 single point with density of states (12 atoms, 54 k-points, 588-point k-mesh for the density of states): 36 s on 16 vCPUs (Intel Xeon)."]}}